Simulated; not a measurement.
{"material": "NbAu₂ on 4H-SiC(0001)", "family": "contacts to silicon carbide", "design": {"semiconductor": "4H-SiC", "face": "(0001)", "contact": "NbAu2"}, "name": "NbAu₂ on 4H-SiC(0001)", "semiconductor": "4H-SiC", "semiconductor_face": "(0001)", "contact": "NbAu2", "contact_structure": "relaxed from COD 1510446", "contact_space_group": "P6/mmm", "spin": "none, so any magnetic order is left out", "terminating_element": null, "segregated_element": null, "method": "Periodic cells of alternating semiconductor and contact, each with two interfaces and its own orientation of the contact, which takes the strain. The learned potential PET-MAD chose each cell's endings and arrangement. Our DFT code then relaxed all but the semiconductor's middle in r²SCAN (PAW, 480 eV). A barrier joins r²SCAN's Fermi level to the bulk's HSE06 band edges through the electrostatic potential in that middle, with spin–orbit coupling in the valence edge. It is the named face's, and the interface energy is the mean of that face's and the opposite one's. The interface energy is against the bulk semiconductor and the strained contact, whose strain energy is the learned potential's, at the chemical potentials given, which are in the middle of any range that is left free, and against the pure element for any added atoms. That with no reservoir has each cell at the potentials that favour it least, of those that the two crystals allow. A relaxation has settled once its forces are under 0.12 eV/Å and the next step promises under 0.03 eV, or once they are under 0.35 eV/Å and two steps have gained under 0.03 eV.", "check_against_measurements": {"summary": "This method failed its comparison with measurements on such contacts. Against 8 published barriers of cleanly laid or reacted contacts on bare 6H-SiC, it was 0.39 eV off (root mean square), and 0.18 eV too high on average. Seven more, on oxygen-covered 3C-SiC, were 0.71 eV too low. Over all 15, the difference between two contacts was 0.51 eV off, which is worse than the 0.41 eV of predicting none, and had the right sign in only 12 of 23 pairs that differ by 0.2 eV or more. Most compounds, and interface energies, are unchecked. The calculated gaps are 0.11 to 0.14 eV under the measured ones in Hara's thesis (Kyoto University). So these values are this method's, and aren't known to be a real contact's.", "properties": {}}, "notes": ["on this polar face the barrier is rough, as the potential's slope in the semiconductor's middle is followed in a straight line to the face", "every interface is clean and at 0 K; the search lets the outer 3 to 4 Å of each crystal mix, which for a reactive metal can take up most or all of the contact, as that may be only 11 Å thick", "the search is short and can miss the lowest arrangement, and the barriers have no image lowering or band bending", "the k-mesh is shifted to leave out the zone's centre, so states at a band's very edge aren't sampled; a negative barrier means that the Fermi level lies in the band, and its size is rough", "VASP supplied the band edges' small steps from the k-mesh to the true extrema, and the spin–orbit shift", "the search could add or remove outer atoms, so the element that meets the contact needn't be the one that usually ends this face"], "electron_barrier_eV": 1.6, "hole_barrier_eV": 1.54, "hse06_band_gap_eV": 3.14, "interface_energy_J_per_m2": 1.66, "interface_energy_with_no_reservoir_J_per_m2": 2.03, "values_are": "means over the cells", "cells_without_a_result": 0, "barrier_standard_error_eV": 0.16, "barrier_standard_error_is": "from the 0.27 eV by which such a contact's cells usually scatter", "chemical_potentials_against_the_elements_eV": {"Si": -0.36, "C": -0.36, "Nb": -0.25, "Au": -0.13}, "cells": [{"contact_face": "(0001)", "contact_strains_percent": [0.8, 0.8], "area_angstrom2": 57.4, "formula": "C56Au30Nb15Si62", "electron_barrier_eV": 1.53, "hole_barrier_eV": 1.6, "interface_energy_J_per_m2": 1.83, "rough_electron_barrier_at_the_opposite_face_eV": 1.98, "k_mesh": [4, 4, 1], "largest_force_eV_per_angstrom": 0.111, "relaxation_settled": true, "thickest_mixed_layer_angstrom": 0.0, "contact_atoms": 45, "contact_atoms_over_3.6_angstrom_from_the_semiconductors": 30, "structure_from_the_learned_potential": {"lattice_angstrom": [[-1.538, 7.991, 0.0], [-6.152, -5.327, 0.0], [-1.539, 0.915, 36.1]], "species": ["Nb", "Nb", "Nb", "Au", "Au", "Au", "Au", "Au", "Au", "Nb", "Nb", "Nb", "Si", "Si", "Si", "Si", "Si", "Si", "C", "C", "C", "C", "C", "C", "C", "Si", "Si", "Si", "Si", "Si", "Si", "Si", "C", "C", "C", "C", "C", "C", "C", "Si", "Si", "Si", "Si", "Si", "Si", "Si", "C", "C", "C", "C", "C", "C", "C", "Si", "Si", "Si", "Si", "Si", "Si", "Si", "C", "C", "C", "C", "C", "C", "C", "Si", "Si", "Si", "Si", "Si", "Si", "Si", "C", "C", "C", "C", "C", "C", "C", "Si", "Si", "Si", "Si", "Si", "Si", "Si", "C", "C", "C", "C", "C", "C", "C", "Si", "Si", "Si", "Si", "Si", "Si", "Si", "C", "C", "C", "C", "C", "C", "C", "Si", "Si", "Si", "Si", "Si", "Si", "Si", "C", "C", "C", "C", "C", "C", "C", "Si", "Si", "Si", "Si", "Si", "Si", "Si", "Au", "Au", "Au", "Au", "Au", "Au", "Nb", "Nb", "Nb", "Au", "Au", "Au", "Au", "Au", "Au", "Nb", "Nb", "Nb", "Au", "Au", "Au", "Au", "Au", "Au", "Nb", "Nb", "Nb", "Au", "Au", "Au", "Au", "Au", "Au"], "cartesian_positions_angstrom": [[-4.622, -2.676, -13.912], [-1.546, 6.203, -13.929], [-3.082, 1.767, -13.7], [-2.52, -0.881, -12.344], [-1.074, 3.573, -12.341], [-5.653, 2.597, -12.33], [-0.513, 0.929, -12.336], [-3.643, 4.402, -12.33], [-5.087, -0.044, -12.323], [-1.55, 6.205, -11.303], [-4.619, -2.678, -11.293], [-3.078, 1.778, -10.37], [-5.727, 1.656, -9.73], [-4.506, 4.008, -9.72], [-4.286, -0.589, -9.723], [-1.842, 4.122, -9.722], [-0.436, 1.9, -9.72], [-1.662, -0.47, -9.725], [-3.077, 1.775, -7.899], [-6.128, 1.766, -7.867], [-4.598, -0.87, -7.861], [-4.604, 4.414, -7.859], [-6.178, -3.55, -7.86], [-1.557, 4.42, -7.86], [-1.544, -0.864, -7.862], [-1.538, 6.213, -7.301], [-6.166, 3.547, -7.273], [-6.147, -1.765, -7.27], [-3.067, -1.788, -7.269], [-4.577, 0.903, -7.232], [-1.572, 0.91, -7.23], [-3.08, 3.509, -7.228], [-1.542, 0.889, -5.333], [-3.075, 3.547, -5.332], [-6.147, -1.772, -5.361], [-1.538, 6.215, -5.378], [-3.074, -1.782, -5.36], [-4.61, 0.89, -5.334], [-6.158, 3.552, -5.362], [-6.153, -3.549, -4.731], [-1.537, 4.442, -4.735], [-4.61, -0.889, -4.731], [-6.155, 1.775, -4.735], [-1.536, -0.891, -4.734], [-3.076, 1.775, -4.716], [-4.616, 4.436, -4.731], [-6.152, -3.552, -2.836], [-1.538, 4.44, -2.836], [-4.614, -0.888, -2.836], [-6.152, 1.776, -2.836], [-1.538, -0.888, -2.836], [-3.076, 1.776, -2.836], [-4.614, 4.44, -2.836], [-4.614, -2.664, -2.205], [-6.152, 0.0, -2.205], [-3.076, 0.0, -2.205], [-4.614, 2.664, -2.205], [0.0, 0.0, -2.205], [-1.538, 2.664, -2.205], [-3.076, 5.327, -2.205], [-4.614, -2.664, -0.312], [-6.152, 0.0, -0.312], [-3.076, 0.0, -0.312], [-4.614, 2.664, -0.312], [0.0, 0.0, -0.312], [-1.538, 2.664, -0.312], [-3.076, 5.327, -0.312], [-6.152, -3.552, 0.312], [-1.538, 4.44, 0.312], [-4.614, -0.888, 0.312], [-6.152, 1.776, 0.312], [-1.538, -0.888, 0.312], [-3.076, 1.776, 0.312], [-4.614, 4.44, 0.312], [-6.152, -3.552, 2.199], [-1.538, 4.44, 2.199], [-4.614, -0.888, 2.199], [-6.152, 1.776, 2.199], [-1.538, -0.888, 2.199], [-3.076, 1.776, 2.199], [-4.614, 4.44, 2.199], [-1.538, 0.888, 2.83], [-3.076, 3.552, 2.83], [-6.152, -1.776, 2.83], [-1.538, 6.215, 2.83], [-3.076, -1.776, 2.83], [-4.614, 0.888, 2.83], [-6.152, 3.552, 2.83], [-1.54, 0.891, 4.728], [-3.076, 3.553, 4.73], [-6.151, -1.775, 4.727], [-1.534, 6.218, 4.728], [-3.076, -1.778, 4.728], [-4.612, 0.89, 4.73], [-6.151, 3.552, 4.73], [-6.152, -3.551, 5.345], [-1.537, 4.441, 5.344], [-4.613, -0.888, 5.344], [-6.148, 1.778, 5.353], [-1.538, -0.887, 5.34], [-3.078, 1.779, 5.353], [-4.614, 4.437, 5.353], [-1.536, -0.886, 7.226], [-1.539, 4.442, 7.237], [-4.611, -0.885, 7.237], [-6.15, -3.552, 7.237], [-4.614, 4.436, 7.256], [-6.146, 1.779, 7.255], [-3.079, 1.78, 7.256], [-3.075, 5.338, 7.861], [-1.544, 7.988, 7.86], [-3.067, -0.003, 7.861], [-4.616, -2.658, 7.86], [-6.152, -0.003, 7.86], [-1.532, 2.666, 7.86], [-4.613, 2.666, 7.899], [-1.546, 7.983, 9.754], [-3.08, 5.343, 9.755], [-3.062, -0.001, 9.756], [-4.621, -2.644, 9.761], [-6.164, -0.013, 9.761], [-1.52, 2.663, 9.76], [-4.614, 2.666, 9.852], [-1.537, -0.885, 10.479], [-6.136, -3.565, 10.383], [-4.608, -0.863, 10.384], [-1.56, 4.436, 10.384], [-3.042, 1.766, 10.407], [-4.62, 4.478, 10.407], [-6.179, 1.756, 10.408], [-5.842, -4.115, 12.714], [-2.188, 4.45, 12.714], [-4.288, -0.33, 12.716], [-6.558, 1.24, 12.722], [-4.884, 5.056, 12.722], [-2.413, 1.697, 12.724], [-1.541, -0.887, 13.919], [-4.617, 2.664, 14.132], [-6.154, -1.776, 14.155], [-5.637, -4.455, 15.403], [-4.093, 0.013, 15.404], [-2.583, 4.444, 15.403], [-6.674, 0.876, 15.412], [-2.04, 1.777, 15.412], [-3.599, -2.651, 15.412], [-1.542, -0.883, 16.689], [-4.617, 2.669, 16.798], [-6.155, -1.771, 16.788], [-2.578, 4.446, 18.164], [-4.102, 0.016, 18.165], [-5.639, -4.441, 18.166], [-6.671, 0.889, 18.175], [-2.051, 1.782, 18.172], [-3.597, -2.654, 18.173], [-1.544, -0.877, 19.512], [-4.623, 2.676, 19.682], [-6.159, -1.766, 19.568], [-2.573, 4.45, 20.936], [-4.111, 0.015, 20.936], [-5.644, -4.428, 20.941], [-6.669, 0.905, 20.951], [-2.064, 1.786, 20.943], [-3.593, -2.657, 20.946]]}, "structure_relaxed_in_r2scan": {"lattice_angstrom": [[-1.538, 7.991, 0.0], [-6.152, -5.327, 0.0], [-1.545, 0.879, 36.18]], "species": ["Nb", "Nb", "Nb", "Au", "Au", "Au", "Au", "Au", "Au", "Nb", "Nb", "Nb", "Si", "Si", "Si", "Si", "Si", "Si", "C", "C", "C", "C", "C", "C", "C", "Si", "Si", "Si", "Si", "Si", "Si", "Si", "C", "C", "C", "C", "C", "C", "C", "Si", "Si", "Si", "Si", "Si", "Si", "Si", "C", "C", "C", "C", "C", "C", "C", "Si", "Si", "Si", "Si", "Si", "Si", "Si", "C", "C", "C", "C", "C", "C", "C", "Si", "Si", "Si", "Si", "Si", "Si", "Si", "C", "C", "C", "C", "C", "C", "C", "Si", "Si", "Si", "Si", "Si", "Si", "Si", "C", "C", "C", "C", "C", "C", "C", "Si", "Si", "Si", "Si", "Si", "Si", "Si", "C", "C", "C", "C", "C", "C", "C", "Si", "Si", "Si", "Si", "Si", "Si", "Si", "C", "C", "C", "C", "C", "C", "C", "Si", "Si", "Si", "Si", "Si", "Si", "Si", "Au", "Au", "Au", "Au", "Au", "Au", "Nb", "Nb", "Nb", "Au", "Au", "Au", "Au", "Au", "Au", "Nb", "Nb", "Nb", "Au", "Au", "Au", "Au", "Au", "Au", "Nb", "Nb", "Nb", "Au", "Au", "Au", "Au", "Au", "Au"], "cartesian_positions_angstrom": [[-4.616, -2.672, -13.946], [-1.535, 6.231, -13.957], [-3.074, 1.779, -13.811], [-2.501, -0.873, -12.331], [-1.062, 3.594, -12.371], [-5.653, 2.606, -12.348], [-0.508, 0.952, -12.328], [-3.644, 4.409, -12.31], [-5.072, -0.034, -12.348], [-1.528, 6.196, -11.357], [-4.618, -2.646, -11.343], [-3.076, 1.774, -10.305], [-5.769, 1.678, -9.721], [-4.533, 4.023, -9.72], [-4.341, -0.581, -9.708], [-1.794, 4.132, -9.717], [-0.385, 1.898, -9.711], [-1.625, -0.481, -9.732], [-3.078, 1.775, -7.909], [-6.132, 1.774, -7.86], [-4.611, -0.859, -7.853], [-4.596, 4.422, -7.863], [-6.176, -3.556, -7.853], [-1.553, 4.417, -7.859], [-1.55, -0.863, -7.871], [-1.542, 6.214, -7.296], [-6.16, 3.553, -7.261], [-6.148, -1.768, -7.255], [-3.074, -1.781, -7.266], [-4.582, 0.912, -7.219], [-1.573, 0.91, -7.223], [-3.079, 3.511, -7.223], [-1.542, 0.891, -5.332], [-3.076, 3.547, -5.332], [-6.148, -1.773, -5.356], [-1.541, 6.216, -5.374], [-3.076, -1.78, -5.362], [-4.61, 0.892, -5.329], [-6.155, 3.553, -5.358], [-6.15, -3.549, -4.728], [-1.536, 4.442, -4.732], [-4.611, -0.889, -4.728], [-6.156, 1.776, -4.732], [-1.539, -0.89, -4.732], [-3.075, 1.776, -4.712], [-4.616, 4.439, -4.728], [-6.152, -3.552, -2.836], [-1.538, 4.44, -2.836], [-4.614, -0.888, -2.836], [-6.152, 1.776, -2.836], [-1.538, -0.888, -2.836], [-3.076, 1.776, -2.836], [-4.614, 4.44, -2.836], [-4.614, -2.664, -2.205], [-6.152, 0.0, -2.205], [-3.076, 0.0, -2.205], [-4.614, 2.664, -2.205], [0.0, 0.0, -2.205], [-1.538, 2.664, -2.205], [-3.076, 5.327, -2.205], [-4.614, -2.664, -0.312], [-6.152, 0.0, -0.312], [-3.076, 0.0, -0.312], [-4.614, 2.664, -0.312], [0.0, 0.0, -0.312], [-1.538, 2.664, -0.312], [-3.076, 5.327, -0.312], [-6.152, -3.552, 0.312], [-1.538, 4.44, 0.312], [-4.614, -0.888, 0.312], [-6.152, 1.776, 0.312], [-1.538, -0.888, 0.312], [-3.076, 1.776, 0.312], [-4.614, 4.44, 0.312], [-6.152, -3.552, 2.199], [-1.538, 4.44, 2.199], [-4.614, -0.888, 2.199], [-6.152, 1.776, 2.199], [-1.538, -0.888, 2.199], [-3.076, 1.776, 2.199], [-4.614, 4.44, 2.199], [-1.538, 0.888, 2.83], [-3.076, 3.552, 2.83], [-6.152, -1.776, 2.83], [-1.538, 6.215, 2.83], [-3.076, -1.776, 2.83], [-4.614, 0.888, 2.83], [-6.152, 3.552, 2.83], [-1.541, 0.889, 4.726], [-3.076, 3.554, 4.727], [-6.152, -1.778, 4.726], [-1.535, 6.216, 4.726], [-3.075, -1.777, 4.727], [-4.613, 0.888, 4.728], [-6.152, 3.552, 4.728], [-6.153, -3.553, 5.35], [-1.537, 4.44, 5.349], [-4.614, -0.889, 5.348], [-6.148, 1.777, 5.356], [-1.536, -0.888, 5.345], [-3.078, 1.78, 5.355], [-4.614, 4.437, 5.355], [-1.538, -0.889, 7.229], [-1.533, 4.44, 7.238], [-4.614, -0.89, 7.236], [-6.155, -3.55, 7.24], [-4.615, 4.439, 7.252], [-6.146, 1.776, 7.254], [-3.08, 1.778, 7.252], [-3.073, 5.33, 7.865], [-1.541, 7.988, 7.866], [-3.073, -0.003, 7.866], [-4.618, -2.662, 7.872], [-6.15, -0.003, 7.874], [-1.538, 2.666, 7.873], [-4.614, 2.666, 7.906], [-1.542, 7.984, 9.763], [-3.081, 5.331, 9.76], [-3.074, 0.005, 9.761], [-4.624, -2.653, 9.77], [-6.156, -0.012, 9.773], [-1.528, 2.666, 9.772], [-4.62, 2.665, 9.844], [-1.544, -0.887, 10.421], [-6.147, -3.561, 10.4], [-4.61, -0.878, 10.407], [-1.55, 4.439, 10.404], [-3.059, 1.769, 10.425], [-4.621, 4.466, 10.425], [-6.176, 1.759, 10.431], [-5.889, -4.084, 12.726], [-2.125, 4.454, 12.73], [-4.299, -0.391, 12.737], [-6.549, 1.279, 12.754], [-4.834, 5.023, 12.747], [-2.469, 1.673, 12.744], [-1.543, -0.895, 14.25], [-4.632, 2.657, 14.247], [-6.137, -1.775, 14.294], [-5.645, -4.44, 15.458], [-4.105, -0.006, 15.461], [-2.56, 4.434, 15.447], [-6.668, 0.884, 15.47], [-2.057, 1.765, 15.462], [-3.587, -2.671, 15.472], [-1.541, -0.893, 16.899], [-4.621, 2.667, 16.915], [-6.158, -1.78, 16.963], [-2.573, 4.437, 18.229], [-4.106, 0.004, 18.243], [-5.643, -4.443, 18.241], [-6.669, 0.884, 18.243], [-2.056, 1.772, 18.245], [-3.593, -2.667, 18.255], [-1.543, -0.889, 19.619], [-4.621, 2.66, 19.735], [-6.155, -1.779, 19.637], [-2.558, 4.429, 21.004], [-4.12, -0.006, 21.028], [-5.642, -4.432, 21.018], [-6.677, 0.895, 21.019], [-2.064, 1.762, 21.027], [-3.58, -2.671, 21.043]]}}, {"contact_face": "(10-10)", "contact_strains_percent": [-1.0, -2.9], "area_angstrom2": 24.6, "formula": "C24Au15Nb7Si27", "electron_barrier_eV": 1.73, "hole_barrier_eV": 1.41, "interface_energy_J_per_m2": 1.66, "rough_electron_barrier_at_the_opposite_face_eV": 1.58, "k_mesh": [6, 6, 1], "largest_force_eV_per_angstrom": 0.148, "relaxation_settled": true, "thickest_mixed_layer_angstrom": 0.0, "contact_atoms": 22, "contact_atoms_over_3.6_angstrom_from_the_semiconductors": 16, "structure_from_the_learned_potential": {"lattice_angstrom": [[0.0, 5.327, 0.0], [-4.614, -2.664, 0.0], [-2.289, 0.479, 37.895]], "species": ["Au", "Au", "Au", "Au", "Nb", "Si", "Si", "C", "C", "C", "Si", "Si", "Si", "C", "C", "C", "Si", "Si", "Si", "C", "C", "C", "Si", "Si", "Si", "C", "C", "C", "Si", "Si", "Si", "C", "C", "C", "Si", "Si", "Si", "C", "C", "C", "Si", "Si", "Si", "C", "C", "C", "Si", "Si", "Si", "C", "C", "C", "Si", "Si", "Si", "Si", "Au", "Au", "Au", "Nb", "Nb", "Au", "Au", "Au", "Au", "Nb", "Nb", "Au", "Au", "Au", "Au", "Nb", "Nb"], "cartesian_positions_angstrom": [[-4.255, 1.18, -12.89], [-1.876, 2.356, -12.873], [-3.066, -0.89, -11.569], [-0.756, 0.433, -11.213], [-3.07, 1.768, -10.147], [-0.056, 2.175, -9.678], [-1.466, 4.024, -9.676], [-3.08, 1.775, -7.92], [-4.607, -0.878, -7.846], [-1.54, 4.43, -7.847], [-1.549, 0.892, -7.278], [-3.08, 3.533, -7.253], [-4.591, 0.904, -7.22], [-1.541, 0.888, -5.365], [-3.078, -1.78, -5.352], [-4.61, 0.891, -5.337], [-4.616, -0.89, -4.727], [-1.541, 4.44, -4.727], [-3.073, 1.776, -4.722], [-4.614, -0.888, -2.836], [-1.538, 4.44, -2.836], [-3.076, 1.776, -2.836], [-3.076, 0.0, -2.205], [0.0, 0.0, -2.205], [-1.538, 2.664, -2.205], [-3.076, 0.0, -0.312], [0.0, 0.0, -0.312], [-1.538, 2.664, -0.312], [-4.614, -0.888, 0.312], [-1.538, 4.44, 0.312], [-3.076, 1.776, 0.312], [-4.614, -0.888, 2.199], [-1.538, 4.44, 2.199], [-3.076, 1.776, 2.199], [-1.538, 0.888, 2.83], [-3.076, -1.776, 2.83], [-4.614, 0.888, 2.83], [-1.537, 0.888, 4.726], [-3.076, -1.775, 4.727], [-4.614, 0.891, 4.726], [-4.614, -0.884, 5.348], [-1.539, 4.44, 5.351], [-3.074, 1.776, 5.349], [-4.614, -0.881, 7.238], [-3.071, 1.774, 7.239], [-1.538, 4.44, 7.244], [-4.606, 2.67, 7.857], [-3.078, 0.0, 7.878], [-1.54, 2.664, 7.878], [-4.599, 2.676, 9.73], [-1.549, 2.665, 9.788], [-3.083, -0.006, 9.789], [-1.517, 4.454, 10.37], [-3.097, 1.773, 10.432], [-0.016, 1.763, 10.434], [-0.862, 4.82, 12.608], [-3.201, 1.436, 12.904], [-0.358, 1.83, 12.905], [-2.361, 3.976, 14.225], [-4.308, 0.314, 15.511], [-1.894, 1.464, 15.515], [-1.83, 4.281, 16.951], [-4.136, 2.955, 16.459], [-3.114, 1.008, 18.177], [-0.695, 2.146, 18.185], [-0.742, 4.914, 19.573], [-3.049, 3.582, 19.576], [-3.05, 0.923, 20.898], [-0.736, 2.242, 20.91], [-4.195, 2.913, 22.304], [-1.894, 4.25, 22.28], [-1.894, 1.589, 23.662], [-4.205, 0.248, 23.662]]}, "structure_relaxed_in_r2scan": {"lattice_angstrom": [[0.0, 5.327, 0.0], [-4.614, -2.664, 0.0], [-2.282, 0.455, 37.853]], "species": ["Au", "Au", "Au", "Au", "Nb", "Si", "Si", "C", "C", "C", "Si", "Si", "Si", "C", "C", "C", "Si", "Si", "Si", "C", "C", "C", "Si", "Si", "Si", "C", "C", "C", "Si", "Si", "Si", "C", "C", "C", "Si", "Si", "Si", "C", "C", "C", "Si", "Si", "Si", "C", "C", "C", "Si", "Si", "Si", "C", "C", "C", "Si", "Si", "Si", "Si", "Au", "Au", "Au", "Nb", "Nb", "Au", "Au", "Au", "Au", "Nb", "Nb", "Au", "Au", "Au", "Au", "Nb", "Nb"], "cartesian_positions_angstrom": [[-4.204, 1.107, -12.875], [-1.919, 2.467, -12.856], [-3.07, -0.873, -11.33], [-0.756, 0.445, -11.398], [-3.069, 1.78, -10.151], [-0.217, 2.111, -9.666], [-1.315, 4.112, -9.667], [-3.073, 1.777, -7.938], [-4.603, -0.876, -7.838], [-1.52, 4.441, -7.838], [-1.541, 0.902, -7.263], [-3.064, 3.54, -7.265], [-4.582, 0.904, -7.215], [-1.544, 0.889, -5.357], [-3.08, -1.776, -5.359], [-4.606, 0.894, -5.332], [-4.616, -0.888, -4.727], [-1.541, 4.44, -4.728], [-3.072, 1.782, -4.72], [-4.614, -0.888, -2.836], [-1.538, 4.44, -2.836], [-3.076, 1.776, -2.836], [-3.076, 0.0, -2.205], [0.0, 0.0, -2.205], [-1.538, 2.664, -2.205], [-3.076, 0.0, -0.312], [0.0, 0.0, -0.312], [-1.538, 2.664, -0.312], [-4.614, -0.888, 0.312], [-1.538, 4.44, 0.312], [-3.076, 1.776, 0.312], [-4.614, -0.888, 2.199], [-1.538, 4.44, 2.199], [-3.076, 1.776, 2.199], [-1.538, 0.888, 2.83], [-3.076, -1.776, 2.83], [-4.614, 0.888, 2.83], [-1.537, 0.887, 4.724], [-3.076, -1.775, 4.724], [-4.614, 0.89, 4.723], [-4.614, -0.884, 5.348], [-1.539, 4.439, 5.351], [-3.074, 1.775, 5.348], [-4.62, -0.888, 7.236], [-3.07, 1.772, 7.237], [-1.543, 4.443, 7.24], [-4.607, 2.664, 7.857], [-3.085, -0.003, 7.876], [-1.542, 2.666, 7.876], [-4.599, 2.667, 9.731], [-1.55, 2.666, 9.788], [-3.096, -0.008, 9.789], [-1.525, 4.456, 10.349], [-3.095, 1.768, 10.435], [-0.024, 1.756, 10.434], [-0.883, 4.815, 12.585], [-3.213, 1.422, 12.914], [-0.374, 1.829, 12.915], [-2.397, 3.938, 14.19], [-4.281, 0.293, 15.494], [-1.888, 1.465, 15.494], [-1.848, 4.254, 16.884], [-4.149, 2.93, 16.531], [-3.08, 0.974, 18.169], [-0.695, 2.168, 18.176], [-0.728, 4.903, 19.541], [-3.042, 3.571, 19.546], [-3.043, 0.915, 20.889], [-0.729, 2.233, 20.892], [-4.19, 2.907, 22.292], [-1.884, 4.239, 22.267], [-1.888, 1.576, 23.645], [-4.189, 0.242, 23.645]]}}, {"contact_face": "(11-20)", "contact_strains_percent": [-2.9, -4.8], "area_angstrom2": 41.0, "formula": "C45Au22Nb13Si50", "electron_barrier_eV": 1.53, "hole_barrier_eV": 1.61, "interface_energy_J_per_m2": 1.49, "rough_electron_barrier_at_the_opposite_face_eV": 0.97, "k_mesh": [6, 4, 1], "largest_force_eV_per_angstrom": 0.108, "relaxation_settled": true, "thickest_mixed_layer_angstrom": 0.0, "contact_atoms": 35, "contact_atoms_over_3.6_angstrom_from_the_semiconductors": 24, "structure_from_the_learned_potential": {"lattice_angstrom": [[0.0, 5.327, 0.0], [-7.689, -2.664, 0.0], [-1.037, 0.462, 39.117]], "species": ["Nb", "Nb", "Au", "Au", "Au", "Au", "Au", "Nb", "Nb", "Nb", "Au", "Si", "Si", "Si", "Si", "Si", "C", "C", "C", "C", "C", "Si", "Si", "Si", "Si", "Si", "C", "C", "C", "C", "C", "Si", "Si", "Si", "Si", "Si", "C", "C", "C", "C", "C", "Si", "Si", "Si", "Si", "Si", "C", "C", "C", "C", "C", "Si", "Si", "Si", "Si", "Si", "C", "C", "C", "C", "C", "Si", "Si", "Si", "Si", "Si", "C", "C", "C", "C", "C", "Si", "Si", "Si", "Si", "Si", "C", "C", "C", "C", "C", "Si", "Si", "Si", "Si", "Si", "C", "C", "C", "C", "C", "Si", "Si", "Si", "Si", "Si", "C", "C", "C", "C", "C", "Si", "Si", "Si", "Si", "Si", "Nb", "Au", "Au", "Au", "Au", "Nb", "Au", "Au", "Nb", "Nb", "Au", "Au", "Nb", "Nb", "Au", "Au", "Au", "Au", "Nb", "Nb", "Au", "Au", "Au", "Au"], "cartesian_positions_angstrom": [[-5.147, -0.194, -16.856], [-5.104, 2.441, -16.821], [-7.631, -1.743, -16.654], [-7.648, 0.942, -16.591], [-2.651, 3.777, -16.485], [-2.638, 1.109, -16.393], [-4.687, -1.131, -14.392], [-1.252, 4.766, -14.191], [-6.132, 1.55, -14.165], [-0.118, 2.015, -14.168], [-3.192, 1.578, -13.664], [-1.615, 2.918, -12.299], [-3.116, -0.424, -12.276], [-7.399, -2.444, -12.273], [-6.123, -0.248, -12.246], [-4.85, 2.785, -12.208], [-3.091, -0.029, -10.421], [-1.542, 2.673, -10.416], [-7.672, -2.648, -10.399], [-6.148, -0.002, -10.366], [-4.624, 2.655, -10.355], [-3.078, 1.761, -9.802], [-1.53, 4.447, -9.78], [-0.004, 1.783, -9.761], [-6.158, 1.77, -9.742], [-4.618, -0.896, -9.726], [-3.074, 1.767, -7.905], [-1.535, 4.441, -7.893], [-7.695, -0.885, -7.88], [-6.155, 1.772, -7.866], [-4.613, -0.89, -7.861], [-3.07, 3.545, -7.248], [-1.54, 0.886, -7.246], [-4.61, 0.888, -7.237], [-0.003, 3.551, -7.237], [-6.156, -1.777, -7.234], [-1.539, 0.886, -5.354], [-6.153, -1.775, -5.347], [-7.691, 0.888, -5.349], [-3.073, 3.548, -5.356], [-4.612, 0.889, -5.349], [-7.692, -0.889, -4.722], [-4.612, -0.889, -4.724], [-6.152, 1.775, -4.722], [-1.539, 4.439, -4.722], [-3.074, 1.775, -4.722], [-7.69, -0.888, -2.836], [-4.614, -0.888, -2.836], [-6.152, 1.776, -2.836], [-1.538, 4.44, -2.836], [-3.076, 1.776, -2.836], [-6.152, 0.0, -2.205], [-3.076, 0.0, -2.205], [-4.614, 2.664, -2.205], [0.0, 0.0, -2.205], [-1.538, 2.664, -2.205], [-6.152, 0.0, -0.312], [-3.076, 0.0, -0.312], [-4.614, 2.664, -0.312], [0.0, 0.0, -0.312], [-1.538, 2.664, -0.312], [-7.69, -0.888, 0.312], [-4.614, -0.888, 0.312], [-6.152, 1.776, 0.312], [-1.538, 4.44, 0.312], [-3.076, 1.776, 0.312], [-7.69, -0.888, 2.199], [-4.614, -0.888, 2.199], [-6.152, 1.776, 2.199], [-1.538, 4.44, 2.199], [-3.076, 1.776, 2.199], [-1.538, 0.888, 2.83], [-6.152, -1.776, 2.83], [-7.69, 0.888, 2.83], [-3.076, 3.552, 2.83], [-4.614, 0.888, 2.83], [-1.533, 0.892, 4.728], [-6.151, -1.778, 4.732], [-7.689, 0.887, 4.725], [-3.08, 3.556, 4.728], [-4.613, 0.888, 4.725], [-7.683, -0.884, 5.354], [-4.619, -0.883, 5.354], [-6.151, 1.768, 5.349], [-1.538, 4.44, 5.342], [-3.074, 1.777, 5.342], [-3.074, 1.775, 7.228], [-1.537, 4.439, 7.228], [-6.151, 1.767, 7.245], [-4.624, -0.877, 7.257], [-7.678, -0.877, 7.257], [-4.615, 2.665, 7.85], [-7.687, 2.666, 7.851], [-3.071, -0.001, 7.857], [-1.541, 2.662, 7.859], [-6.151, 0.011, 7.923], [-4.616, 2.66, 9.72], [-7.689, 2.66, 9.722], [-3.06, -0.018, 9.754], [-1.555, 2.645, 9.757], [-6.152, 0.011, 9.919], [-3.107, 1.756, 10.365], [-1.508, 4.419, 10.367], [-4.574, -0.929, 10.42], [-0.038, 1.734, 10.424], [-6.152, 1.852, 10.448], [-6.154, 0.271, 12.721], [-3.593, 1.573, 12.743], [-1.021, 4.236, 12.746], [-3.724, -1.098, 12.754], [-0.894, 1.564, 12.761], [-6.153, 2.826, 13.037], [-4.823, 1.504, 15.192], [-7.476, 1.502, 15.193], [-2.302, 0.188, 15.246], [-2.312, 2.85, 15.248], [-4.83, -1.154, 15.27], [-7.467, -1.155, 15.275], [-6.159, 2.846, 17.629], [-6.158, 0.177, 17.638], [-1.033, 1.515, 17.654], [-0.99, 4.178, 17.622], [-3.654, 1.512, 17.642], [-3.612, -1.152, 17.669], [-2.303, 0.168, 20.056], [-2.295, 2.838, 20.095], [-4.791, 1.533, 20.107], [-4.801, -1.133, 20.077], [-7.464, 1.532, 20.031], [-7.452, -1.136, 20.012]]}, "structure_relaxed_in_r2scan": {"lattice_angstrom": [[0.0, 5.327, 0.0], [-7.689, -2.664, 0.0], [-0.935, 0.418, 39.088]], "species": ["Nb", "Nb", "Au", "Au", "Au", "Au", "Au", "Nb", "Nb", "Nb", "Au", "Si", "Si", "Si", "Si", "Si", "C", "C", "C", "C", "C", "Si", "Si", "Si", "Si", "Si", "C", "C", "C", "C", "C", "Si", "Si", "Si", "Si", "Si", "C", "C", "C", "C", "C", "Si", "Si", "Si", "Si", "Si", "C", "C", "C", "C", "C", "Si", "Si", "Si", "Si", "Si", "C", "C", "C", "C", "C", "Si", "Si", "Si", "Si", "Si", "C", "C", "C", "C", "C", "Si", "Si", "Si", "Si", "Si", "C", "C", "C", "C", "C", "Si", "Si", "Si", "Si", "Si", "C", "C", "C", "C", "C", "Si", "Si", "Si", "Si", "Si", "C", "C", "C", "C", "C", "Si", "Si", "Si", "Si", "Si", "Nb", "Au", "Au", "Au", "Au", "Nb", "Au", "Au", "Nb", "Nb", "Au", "Au", "Nb", "Nb", "Au", "Au", "Au", "Au", "Nb", "Nb", "Au", "Au", "Au", "Au"], "cartesian_positions_angstrom": [[-5.241, -0.179, -16.771], [-5.194, 2.432, -16.746], [-7.744, -1.682, -16.658], [-7.725, 1.007, -16.502], [-2.725, 3.79, -16.483], [-2.734, 1.124, -16.361], [-4.714, -1.226, -14.351], [-1.326, 4.749, -14.134], [-6.141, 1.512, -14.117], [-0.062, 1.959, -14.13], [-3.106, 1.72, -13.669], [-1.46, 2.92, -12.288], [-3.17, -0.31, -12.3], [-7.443, -2.485, -12.265], [-6.055, -0.197, -12.229], [-4.891, 2.656, -12.208], [-3.094, -0.018, -10.418], [-1.53, 2.686, -10.414], [-7.669, -2.649, -10.38], [-6.146, -0.006, -10.346], [-4.63, 2.656, -10.354], [-3.075, 1.772, -9.813], [-1.533, 4.456, -9.782], [0.001, 1.78, -9.757], [-6.157, 1.769, -9.733], [-4.616, -0.893, -9.731], [-3.07, 1.772, -7.904], [-1.535, 4.445, -7.889], [-7.693, -0.882, -7.87], [-6.152, 1.773, -7.855], [-4.61, -0.891, -7.858], [-3.068, 3.547, -7.25], [-1.54, 0.89, -7.247], [-4.606, 0.89, -7.241], [-0.004, 3.554, -7.236], [-6.154, -1.774, -7.234], [-1.538, 0.888, -5.352], [-6.152, -1.774, -5.344], [-7.69, 0.889, -5.346], [-3.071, 3.548, -5.354], [-4.609, 0.89, -5.349], [-7.69, -0.887, -4.721], [-4.61, -0.888, -4.724], [-6.15, 1.776, -4.722], [-1.538, 4.44, -4.722], [-3.073, 1.776, -4.722], [-7.69, -0.888, -2.836], [-4.614, -0.888, -2.836], [-6.152, 1.776, -2.836], [-1.538, 4.44, -2.836], [-3.076, 1.776, -2.836], [-6.152, 0.0, -2.205], [-3.076, 0.0, -2.205], [-4.614, 2.664, -2.205], [0.0, 0.0, -2.205], [-1.538, 2.664, -2.205], [-6.152, 0.0, -0.312], [-3.076, 0.0, -0.312], [-4.614, 2.664, -0.312], [0.0, 0.0, -0.312], [-1.538, 2.664, -0.312], [-7.69, -0.888, 0.312], [-4.614, -0.888, 0.312], [-6.152, 1.776, 0.312], [-1.538, 4.44, 0.312], [-3.076, 1.776, 0.312], [-7.69, -0.888, 2.199], [-4.614, -0.888, 2.199], [-6.152, 1.776, 2.199], [-1.538, 4.44, 2.199], [-3.076, 1.776, 2.199], [-1.538, 0.888, 2.83], [-6.152, -1.776, 2.83], [-7.69, 0.888, 2.83], [-3.076, 3.552, 2.83], [-4.614, 0.888, 2.83], [-1.535, 0.892, 4.722], [-6.152, -1.776, 4.727], [-7.69, 0.888, 4.718], [-3.08, 3.554, 4.722], [-4.615, 0.889, 4.718], [-7.685, -0.882, 5.355], [-4.618, -0.881, 5.355], [-6.152, 1.771, 5.35], [-1.539, 4.44, 5.344], [-3.076, 1.776, 5.344], [-3.078, 1.775, 7.222], [-1.538, 4.438, 7.223], [-6.153, 1.769, 7.237], [-4.622, -0.879, 7.248], [-7.682, -0.878, 7.249], [-4.616, 2.666, 7.853], [-7.69, 2.666, 7.853], [-3.07, 0.0, 7.862], [-1.546, 2.663, 7.862], [-6.152, 0.011, 7.915], [-4.613, 2.663, 9.717], [-7.692, 2.662, 9.717], [-3.057, -0.012, 9.755], [-1.559, 2.651, 9.754], [-6.153, 0.014, 9.891], [-3.108, 1.76, 10.384], [-1.508, 4.422, 10.383], [-4.574, -0.925, 10.426], [-0.043, 1.738, 10.427], [-6.153, 1.863, 10.462], [-6.146, 0.183, 12.811], [-3.58, 1.542, 12.764], [-1.015, 4.179, 12.758], [-3.712, -1.133, 12.743], [-0.881, 1.502, 12.746], [-6.136, 2.746, 12.992], [-4.811, 1.492, 15.218], [-7.473, 1.51, 15.212], [-2.298, 0.183, 15.233], [-2.297, 2.843, 15.229], [-4.817, -1.162, 15.266], [-7.457, -1.146, 15.261], [-6.141, 2.843, 17.659], [-6.144, 0.172, 17.65], [-1.01, 1.489, 17.645], [-0.981, 4.152, 17.639], [-3.629, 1.52, 17.658], [-3.601, -1.143, 17.668], [-2.313, 0.162, 20.094], [-2.304, 2.837, 20.095], [-4.803, 1.502, 20.107], [-4.812, -1.163, 20.075], [-7.474, 1.532, 20.063], [-7.459, -1.136, 20.015]]}}], "notes_on_the_results": {"notes": ["the search could add or remove atoms at the chemical potentials given, as if from a reservoir, and the interface energy includes what that gained; had the two crystals been their only source, with pure elements left over, the same cells would give 2.03 J/m², or less if those elements reacted in turn"]}, "run_times": ["structure search with the learned potential PET-MAD, 3 runs (73 to 163 atoms): 489 to 801 s each on 16 vCPUs (AMD EPYC).", "r²SCAN relaxation in our DFT code, 3 runs (73 to 163 atoms): 163 to 444 s each on 16 vCPUs (AMD EPYC, Intel Xeon).", "r²SCAN single point in our DFT code (163 atoms): 398 s on 16 vCPUs (AMD EPYC).", "r²SCAN single point in our DFT code, 2 runs (73 to 130 atoms): 85 to 252 s each on 16 vCPUs (AMD EPYC, Intel Xeon)."]}